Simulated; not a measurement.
{"formula": "BaPt4Ge", "space_group": "C2/m", "property": "plasma frequency and Fermi velocity", "method": {"name": "r²SCAN", "program": "The DFT code and BoltzTraP2 26.3.1", "known_error": "In our tests on 28 metals, its plasma frequencies missed the measured ones by 13% in the median and were mostly too high, most of all in the magnets Fe and FeSn, at 1.7 and 2.6 times the measured."}, "notes": ["BoltzTraP2 interpolated the bands from 1859 irreducible k-points. The sums over the Fermi surface are at 300 K, without spin–orbit coupling. The plasma frequency is Drude's, unscreened. All electrons are taken to have one mean free path λ, which isn't calculated. Correlations that make electrons heavier are left out."], "structure": {"cell": {"a": 10.226, "b": 7.149, "c": 7.037, "beta": 110.16}, "sites": [["Ba", "4i", 0.1628, 0, 0.7682], ["Pt", "4g", 0, 0.2518, 0], ["Pt", "4i", 0.2018, 0, 0.2601], ["Pt", "8j", 0.1158, 0.3048, 0.4119], ["Ge", "4i", 0.4242, 0, 0.204]], "relaxed_in": "r²SCAN", "starting_structure": "a calculated one from the Alexandria database"}, "values": {"plasma_frequency_eV": 2.21, "rms_fermi_velocity_1e5_m_per_s": 3.4, "resistivity_times_mean_free_path_1e-16_ohm_m2": 37.0, "lowest_plasma_frequency_eV": 1.31, "highest_plasma_frequency_eV": 2.63, "resistivity_times_mean_free_path_along_best_axis_1e-16_ohm_m2": 28.7, "resistivity_times_mean_free_path_along_worst_axis_1e-16_ohm_m2": 88.1}, "ground_state": {"method": "r²SCAN", "program": "dft", "energy_above_hull_meV_per_atom": 101, "magnetic_order": "none"}, "notes_on_the_results": {"notes": ["The plasma frequency is 2.63 eV at 7° from a, 2.45 along b and 1.31 at 7° from the normal to the ab plane, with a root mean square of 2.21. On their own k-mesh, these sums have 0.33 states per eV and atom at the Fermi level.", "The resistivity times λ is 28.7 × 10⁻¹⁶ Ω m² at 8° from a, 28.8 along b and 88.1 at 8° from the normal to the ab plane, with a harmonic mean of 37.0."]}, "run_times": {"this_property": ["r²SCAN single point with band energies, 8 runs (12 atoms, 189 k-points): from 26 s (bands at 664 k-points) to 1.7 min (bands at 320 k-points) on 16 vCPUs, summing to 6.3 min.", "BoltzTraP2, band interpolation and Boltzmann transport, 4 runs (12 atoms, 7 bands): from 3 s (248 irreducible k-points) to 17 s (1,859 irreducible k-points) on 4 vCPUs (Intel Xeon), summing to 28 s.", "Together these used 1.7 vCPU-hours."]}}